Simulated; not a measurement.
{"formula": "RuAsSe", "space_group": "P2_1", "property": "point defect", "of": {"defect": "Br on Se's site", "site": ["Se", "2a", 0.3461, 0.8808, 0.8799]}, "method": {"name": "r²SCAN supercell at one k-point, searched from several starting structures in PBEsol, corrected for its size, and set against HSE06's band edges", "program": "VASP 6.6.1, with our DFT code for the band edges and the permittivity, and pydefect 0.10.1 for the correction"}, "notes": ["Charges from +1 to −1 were calculated, in a supercell of 72 atoms whose images lie 11.5 Å apart. There, at one mean-value k-point, away from Γ, VASP relaxed eleven defect structures with PBEsol, and then, with r²SCAN, the best at each charge that the defect held. A relaxation stops, often at its first step in the second functional, once it is predicted to gain under 4 meV more in the first or 8 meV in the second, and that gain is counted. One that runs out of steps may have up to 50 meV left. The size correction (after Kumagai and Oba) uses a static permittivity of 23 to 26 by axis. Of two sites it is on the one that is lowest at a charge of +1, by 0.18 eV in PBEsol. Its other charges were started only there, and on another site its levels may differ.", "Br₂ is taken as no richer than at 1000 K and 1 bar, and all else is at 0 K.", "Only the nearest neighbours are listed, so longer bonds may be left out."], "caution": "Some of these results are doubtful; see the notes after them.", "values": {"host_band_gap_eV": 1.69, "stable_charges": [1, 0], "further_charges_may_be_stable": true, "transition_levels": [{"charges": "+1/0", "above_valence_band_eV": 1.43, "below_conduction_band_eV": 0.26}], "formation_energy_with_fermi_level_at_valence_band_top_eV": {"+1": 0.46, "0": 1.89}, "formation_energy_with_fermi_level_in_mid_gap_eV": 1.31, "growth_for_these_energies": {"favours_the_defect": "most", "chemical_potentials_from_elements_at_0_K_eV": {"Br": -1.08, "Se": -0.86}, "in_equilibrium_with": ["Br₂ gas at 1000 K and 1 bar", "elemental Ru", "solid RuAs₂ from the Materials Project"]}, "unpaired_electrons": {"+1": 0, "0": 1}}, "structure": {"cell": {"a": 6.12, "b": 6.09, "c": 6.201, "beta": 112.98}, "sites": [["Ru", "2a", 0.2243, 0, 0.4571], ["Ru", "2a", 0.2247, 0.4985, 0.9591], ["As", "2a", 0.1553, 0.1397, 0.0737], ["As", "2a", 0.3501, 0.6332, 0.3758], ["Se", "2a", 0.1603, 0.3748, 0.5672], ["Se", "2a", 0.3461, 0.8808, 0.8799]], "relaxed_in": "r²SCAN", "starting_structure": "a calculated one from the Open Quantum Materials Database"}, "ground_state": {"method": "r²SCAN", "program": "our DFT code", "energy_above_hull_meV_per_atom": 33, "magnetic_order": "none"}, "notes_on_the_results": {"notes": ["Aligned by the mean electrostatic potential, HSE06's valence-band top lies 0.40 eV below r²SCAN's, and its conduction-band bottom 0.24 eV above r²SCAN's, whose gap is 1.04 eV with the supercell's settings. Unless it is said below, a deep level stays put while those edges move, so its depth changes by that edge's shift.", "At a charge of 0 the electron has a wide orbital made of the band's own states, so that electron's energy is counted from the conduction-band bottom, and moves with it from r²SCAN to HSE06.", "At a charge of +1, it has 3 Ru at 2.57 Å and 1 As at 2.72 Å, where Se had 3 Ru at 2.52 to 2.55 Å and 1 As at 2.53 Å. At a charge of 0, with one unpaired electron and 53% of the atoms' spin on three Ru, it has 3 Ru at 2.57 to 2.63 Å and 1 As at 2.70 Å, where Se had 3 Ru at 2.52 to 2.55 Å and 1 As at 2.53 Å.", "The following capture's numbers are only for information, and aren't settled, since a carrier has a wide orbital, which so small a cell confines. At a charge of 0 the defect can capture a hole from the valence-band top, which frees 1.43 eV. The atoms then move, by 1.0 amu^½ Å in mass-weighted distance, and give 0.08 eV to phonons, so the emission peaks at 1.35 eV. Of that relaxation, 0.02 eV is the correction for the cell's size, mostly for the ions' polarisation beyond it. The motion and its forces are only those within the cell. They relax too little within the cell for the phonons' energy to be told from noise, but by a classical estimate the band is 0.15 eV wide at half its height at 300 K. As it came, that energy is 30 meV, for a Huang–Rhys factor of 2.8, which is only for information. The two states' parabolas cross 5.5 eV up, which is the classical barrier to capture without light. Any error in HSE06's gap passes into these energies.", "This method has missed carriers that trap themselves on low-spin Co in its oxides, so it may miss one on Ru here, and a level near a band edge may in truth be deeper. At a charge of −1 the extra electrons spread widely from each of the search's usual starting structures that settled in PBEsol, whose conduction band lies too low. So four distorted starting structures were relaxed again at a k-point where that band lies 0.23 eV higher. None gave a settled structure with those electrons localised in the gap. A DX centre isn't ruled out.", "These further numbers aren't settled. A state at a charge of −1 isn't counted, since a carrier is too loosely held for this method to be trusted on its energy. If it is counted, then by r²SCAN's own states, at +1, 0 and −1, (0/−1) lies 0.07 eV below the conduction-band bottom. A carrier in a wide orbital is counted from its band edge there, and moves with it from r²SCAN to HSE06. The energy of so spread an electron depends on the cell. At its one k-point, the perfect crystal's lowest empty level lies 0.00 eV above the conduction-band bottom.", "The remaining notes are on the crystal's structure and ground state.", "The crystal lies 33 meV per atom above another structure of this formula, one from our own calculations in space group P2_1/c.", "At its size, the gap in r²SCAN is typically 20 to 40% too narrow, by our tests, and can be under half the real one."], "on_the_method": {"known_error": "Twenty donors' levels were 0.15 eV from measured ones on average, but the seven deeper than 0.1 eV were 0.4 off and the worst 1.4; formation energies were 0.5 eV off for Schottky and Frenkel pairs, nearly all in halides, and a like calculation of neutral oxygen vacancies was 0.8 eV off."}}, "run_times": {"this_property": ["Our DFT code, r²SCAN single point (12 atoms, 48 k-points): 19 s on 4 vCPUs (Intel Xeon).", "Our DFT code, HSE06 single point with band energies (12 atoms, 72 k-points, bands at 6 k-points): 4.7 min on 16 vCPUs (Intel Xeon).", "Our DFT code, r²SCAN single point with band energies (12 atoms, 96 k-points, bands at 4 k-points): 29 s on 4 vCPUs (Intel Xeon).", "Our DFT code, r²SCAN DFPT Γ-point phonons, permittivity and Born charges with their ground state (12 atoms, 5×5×5 k-mesh, further k-points of its own for the field's response): 3.1 min on 16 vCPUs (Intel Xeon).", "pydefect, finite-size charge corrections, 13 runs: 2 to 4 s each on 4 vCPUs, summing to 34 s.", "Its runs, timed or not, include those on the perfect crystal, and any on an element, but not those behind its hull of competing phases."]}}